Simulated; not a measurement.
{"formula": "Zr3N4", "space_group": "R-3m", "property": "lattice thermal conductivity", "of": {"temperature_K": 600}, "method": {"name": "the phonons' Boltzmann equation with three-phonon, four-phonon and isotope scattering, and wave-like tunnelling between branches, on forces from r²SCAN", "program": "The DFT code, phono3py 4.13 and FourPhonon 1.3, with our own scripts for the force constants", "known_error": "In our tests near 300 K, some in PBEsol, crystals that were too anharmonic for this method or had imaginary modes came out at 0.3 to 4 times the measured value."}, "notes": ["An element's sites are numbered in the order in which the structure lists them.", "Wavevectors q are in the reciprocal axes of the conventional cell.", "The remaining notes are on the crystal's structure and ground state.", "The gap in r²SCAN is typically 20 to 30% too narrow, by our tests."], "caution": "Some of these results are doubtful; see the notes after them.", "values": {"conductivity_W_per_m_K": null}, "structure": {"cell": {"a": 3.432, "c": 25.365}, "sites": [["Zr", "3a", 0, 0, 0], ["Zr", "6c", 0, 0, 0.222], ["N", "6c", 0, 0, 0.1321], ["N", "6c", 0, 0, 0.3782]], "relaxed_in": "r²SCAN", "starting_structure": "a calculated one from the Materials Project"}, "ground_state": {"method": "r²SCAN", "program": "dft", "energy_above_hull_meV_per_atom": 51, "magnetic_order": "none"}, "notes_on_the_results": {"notes": ["The conductivity isn't settled, since at 600 K the calculated widths of its phonons are on average 11.0% of their frequencies, and we trust this perturbation theory only up to 8%. Without four-phonon scattering, whose calculated rates are unsure once they are so high, the mean width would be 7.3%. The fitted force constants give no imaginary phonon.", "The solution itself came to 2.84 W/(m K), as a mean over directions. That and the figures below may be far off, and count as no values. In our tests, crystals that were too anharmonic mostly came out at 0.4 to 0.9 times their measured conductivities, but CuI at 4 times. The force constants were fitted to the forces in 114 randomly displaced supercells, with Born charges found by perturbation theory with r²SCAN.", "By direction, the solution came to 2.97 W/(m K) in the plane of a and b, and 2.58 along c.", "The heat capacity is 3.10 MJ/(m³ K). In displacements as large as classical thermal motion's, the cubic forces are 17% of the harmonic ones. The strongest bonds set that figure, which says little of a loosely held atom. Over all the modes, most of which carry little heat, the phonons' widths are on average 11.0% of their frequencies, and would be 7.3% without four-phonon scattering. Four-phonon collisions make 25% of the scattering of those that carry the heat.", "Half of the heat is carried by phonons below 114 cm⁻¹, and nine tenths below 488, in a spectrum that reaches 784. Half is carried by free paths of over 3.0 nm, in modes that hold 2.1% of the heat capacity. Half is carried by phonons that are faster than 3.9 km/s, and half by those that live longer than 0.80 ps. These medians follow whichever modes still carry the heat, so more scattering can raise them.", "By frequency, in steps of 100 cm⁻¹ from zero, the shares of the heat are 46, 24, 11, 5, 4, 4 and 1%, with 4% above 700. By branch, counted from the lowest at each wavevector, the first 6 carry 20, 18, 10, 8, 7 and 3%, and the other 15 together 34%.", "These are the 8 modes with the largest shares of the heat on this mesh of 1,521 wavevectors, each with its number of equivalent wavevectors, its frequency, speed and lifetime, and their joint share: branch 1 at q = (1/13, 0, 0), ×6, 32 cm⁻¹, 4.5 km/s, 14 ps, 5.4%; branch 2 at q = (0, 1/13, 1/3), ×6, 45 cm⁻¹, 4.4 km/s, 9.9 ps, 3.1%; branch 1 at q = (0, 1/13, 1/3), ×6, 44 cm⁻¹, 4.4 km/s, 8.5 ps, 2.7%; branch 2 at q = (1/13, 0, 0), ×6, 33 cm⁻¹, 4.3 km/s, 6.2 ps, 2.3%; branch 2 at q = (0, 0, 1/3), ×2, 18 cm⁻¹, 4.0 km/s, 42 ps, 1.9%; branch 1 at q = (0, 0, 1/3), ×2, 18 cm⁻¹, 4.0 km/s, 42 ps, 1.9%; branch 3 at q = (0, 0, 1/3), ×2, 30 cm⁻¹, 6.7 km/s, 15 ps, 1.9%; branch 3 at q = (1/13, 0, 0), ×6, 68 cm⁻¹, 8.0 km/s, 1.1 ps, 1.4%. The modes nearest Γ also stand for the longer waves that the mesh misses, so their shares, and those of the lowest frequencies, depend on the mesh. The four-phonon rates are sampled at random, so the lifetime and share of a mode that is scattered mostly that way can be far off.", "It would be 38% higher without four-phonon scattering, the same with one isotope of each element, and 1% lower by relaxation times, which treat every collision as resisting the flow. Tunnelling between modes gives 28% of it, or 0.79 W/(m K), which is left out of the shares of the heat above. Our own correction for the longest sound waves, which phono3py's mesh samples poorly, gives 6% of the conductivity. In grains of 100 nm, whose walls scatter every phonon, it is 2.57 W/(m K), or 90% as much. That includes 0.77 W/(m K) of tunnelling, which was calculated again with the walls' scattering added to the modes' widths. Of the heat in those grains, tunnelling aside, half is carried below 128 cm⁻¹ and nine tenths below 514, and the lowest three branches carry 42%. With tunnelling, the conductivity within such a grain is 2.76 W/(m K) along a, 2.76 along b and 2.18 along c. Tunnelling isn't calculated again for the mean values without four-phonon scattering and with one isotope of each element, but is held at 0.79 W/(m K).", "By the fitted force constants, the lowest optical mode at Γ is 82 cm⁻¹, moving the atoms mostly perpendicular to c, with 96% of its kinetic energy on Zr (70% on Zr1 and 26% on Zr2); and the lowest mode of the waves that double the cell, at q = (0, 0, 3/2), is 63 cm⁻¹, moving the atoms mostly perpendicular to c, with 97% of its kinetic energy on Zr (94% on Zr1). A mode can be low because its atoms are heavy, so these shares needn't show which atom is held most loosely.", "At 600 K its phonons are strongly damped. Heat then also shifts their frequencies, which is left out, and can change the value by a third or more.", "A separate calculation of its harmonic spectrum, by frozen waves, found no imaginary mode at its own wavevectors.", "The remaining notes are on the crystal's structure and ground state.", "The crystal lies 51 meV per atom above another structure of this formula, one from the Materials Project in space group Pnma."]}, "run_times": {"this_property": ["Drawing of randomly displaced supercells: 1 s on 4 vCPUs (AMD EPYC).", "r²SCAN single point, 96 runs: from 7 s (21 atoms, 18 k-points) to 19 s (28 atoms, 18 k-points) on 4 vCPUs (AMD EPYC), summing to 22 min.", "r²SCAN single point, 22 runs (35 atoms): from 6 s to 12 s (both of those: 20 k-points) on 16 vCPUs (AMD EPYC), summing to 3.2 min.", "r²SCAN DFPT permittivity and Born charges with their ground state (7 atoms, 338 k-points, further k-points of its own for the field's response): 12 s on 16 vCPUs (AMD EPYC).", "phono3py and FourPhonon, phonon Boltzmann transport with three-phonon scattering and randomly sampled four-phonon processes, after a fit of force constants to given forces (7 atoms, 1,521 three-phonon q-points): 3.8 min on 16 vCPUs (AMD EPYC).", "Together these used 3.4 vCPU-hours."]}}